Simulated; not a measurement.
{"formula": "Zr5Sn3", "space_group": "P6_3/mcm", "property": "surface energy and work function", "of": {"face": "(1 0 -1 0)", "termination": "Sn, with Zr at 0.43 Å beneath it as cut"}, "method": {"name": "r²SCAN on a slab", "program": "dft", "known_error": "In our r²SCAN tests, work functions were 0.2 eV too low on average and up to 0.7 (37 faces of 16 crystals), and five elements' mean surface energies within 21% of measurement; compounds' are untested."}, "notes": ["The surface stress is rough: in our test on one face of a metal, it went from 0.8 to 1.9 N/m with the mesh and the thickness.", "The cut breaks 24.3 Zr–Sn (3.00 to 3.07 Å), 16.2 Zr–Zr (3.57 Å) and 8.1 Sn–Sn (3.44 Å) bonds per nm², for the two new faces together.", "The slab is bare and stoichiometric. A learned potential (PET-OMat) chose its cut and starting positions, from which r²SCAN relaxed it. A reconstruction may have been missed, and no other thickness was tried.", "The values leave out spin–orbit coupling."], "values": {"surface_energy_J_per_m2": 1.58, "work_function_eV": 4.31, "tensile_surface_stress_averaged_over_directions_N_per_m": 3.1, "outer_atoms_move_out_from_slab_middle_A": {"Sn": 0.06}}, "structure": {"cell": {"a": 8.521, "c": 5.795}, "sites": [["Zr", "4d", "1/3", "2/3", 0], ["Zr", "6g", 0.2484, 0, 0.25], ["Sn", "6g", 0.6089, 0, 0.25]], "relaxed_in": "r²SCAN", "starting_structure": "a calculated one from the Materials Project", "slab": {"atoms": 32, "thickness_A": 14.8, "surface_cell": {"a": 5.8, "b": 8.52, "gamma": 90.0}}}, "ground_state": {"method": "r²SCAN", "program": "dft", "energy_above_hull_meV_per_atom": 0, "magnetic_order": "none"}, "run_times": {"this_property": ["The learned potential PET-OMat, first guess at the structure, which DFT may not use (16 atoms): 9 s on 4 vCPUs (AMD EPYC).", "The learned potential PET-OMat, screening and relaxations of candidate slabs, 3 runs (at most 112 atoms): from 44 s (1 face) to 3.5 min (11 faces) on 16 vCPUs (Intel Xeon), summing to 5.1 min.", "r²SCAN relaxation in a fixed cell, 5 runs (cell with vacuum): from 28 s (32 atoms, 25 k-points, 7 steps) to 4.0 min (48 atoms, 20 k-points, 6 steps) on 16 vCPUs, summing to 8.0 min.", "r²SCAN single point, 8 runs: from 17 s (16 atoms, 588 k-points) to 2.5 min (48 atoms, 42 k-points, cell with vacuum) on 16 vCPUs (AMD EPYC), summing to 7.2 min.", "Together these used 5.4 vCPU-hours.", "These runs were for 5 cuts of its faces together."]}}